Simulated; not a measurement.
{"formula": "LiCe2HO3", "space_group": "Immm", "property": "dielectric response", "method": {"name": "r²SCAN+U (U = 1 eV on Ce) finite displacements for the vibrations and the Born charges, by forces and Berry phases, and HSE06 perturbation theory for the electronic permittivity, at 0 K, in its magnetic order and averaged over that order's domains", "program": "dft", "known_error": "In our tests of this method on magnetic insulators in which HSE06 gave a value, most of them with a U, the electronic permittivity was typically 5% from the measured one (12 crystals, whose mean errors reached 10%), and the static one typically 7% (15, many measured at room temperature, whose mean errors reached 21%), but no tested crystal was molecular or hydrogen-bonded."}, "notes": ["Perturbation theory here doesn't take r²SCAN with spin, so the electronic permittivity is HSE06's, on the same structure.", "Any group that turns in the real crystal, and would add to the static permittivity, is held here in one orientation.", "The indices and the reflectance, at normal incidence, hold well below the gap and above the vibrations, and the polarisability is by Clausius and Mossotti's relation. A single permittivity is a mean over directions, and the single index and the reflectance follow from the mean electronic permittivity. The principal indices are listed lowest first, and the birefringence is their spread.", "Tensors have x along a and y in the plane of a and b, and a Born tensor is that of the atom at its site's listed position, with a row for each direction of the field. An element's sites are numbered in the structure's order.", "The listed frequencies are harmonic, at Γ and transverse, with each degenerate set given once. Stability away from Γ wasn't calculated.", "The remaining notes are on the crystal's structure and ground state.", "r²SCAN leaves the 4f electron of trivalent Ce at the Fermi level, which can make an insulator a metal. A partly filled 4f shell has several states in r²SCAN, and a calculation can end in one that is up to 0.1 eV per atom above the lowest.", "Beside the open 4f shell of trivalent Ce, Eu or Yb, the gap in r²SCAN usually opens at the 4f levels, and was 4 to 8 times too narrow in our tests on five oxides.", "r²SCAN can choose the wrong magnetic order, or give one to a crystal that really has none."], "caution": "Some of these results are doubtful; see the notes after them.", "values": {"static_permittivity": 34.4, "electronic_permittivity": 5.26, "ionic_permittivity": 29.1, "refractive_index": 2.29, "principal_refractive_indices": [2.193, 2.278, 2.404], "birefringence": 0.211, "reflectance_below_the_gap": 0.154, "electronic_polarisability_Å3_per_formula_unit": 11.8, "static_permittivity_tensor": [[33.7, 0, 0], [0, 32.2, 0], [0, 0, 37.2]], "electronic_permittivity_tensor": [[5.78, 0, 0], [0, 4.81, 0], [0, 0, 5.19]], "born_charges_e": [{"site": "Li", "mean": 0.92, "tensor": [[0.92, 0, 0], [0, 0.85, 0], [0, 0, 1.01]]}, {"site": "Ce", "mean": 4.14, "tensor": [[4.15, 0, 0], [0, 3.9, 0], [0, 0, 4.37]]}, {"site": "O1", "mean": -2.7, "tensor": [[-3.19, 0, 0], [0, -1.9, 0], [0, 0, -3.0]]}, {"site": "O2", "mean": -2.77, "tensor": [[-2.72, 0, 0], [0, -2.82, 0], [0, 0, -2.77]]}, {"site": "H", "mean": -0.98, "tensor": [[-0.6, 0, 0], [0, -1.12, 0], [0, 0, -1.21]]}], "infrared_active_frequencies_cm-1": [164, 178, 187, 266, 291, 326, 411, 479, 685, 806, 965, 1409], "permittivity_that_each_adds": [7.67, 8.75, 7.95, 2.25, 1.31, 0.03, 0.17, 0.28, 0.15, 0.3, 0.2, 0.03], "other_optical_frequencies_cm-1": [97, 97, 217, 243, 282, 396], "highest_polar_longitudinal_frequency_cm-1": 1422}, "structure": {"cell": {"a": 3.505, "b": 3.734, "c": 12.737}, "sites": [["Li", "2a", 0, 0, 0], ["Ce", "4i", 0, 0, 0.363], ["O", "2d", 0.5, 0, 0.5], ["O", "4i", 0, 0, 0.1771], ["H", "2b", 0, 0.5, 0.5]], "relaxed_in": "r²SCAN", "starting_structure": "a calculated one from the Materials Project"}, "ground_state": {"method": "r²SCAN", "program": "dft", "energy_above_hull_meV_per_atom": 1, "magnetic_order": "ferromagnetic", "kind_of_order_is_decided_in_this_method": false}, "notes_on_the_results": {"notes": ["In r²SCAN the gap is under 0.3 eV, so the crystal was relaxed again in r²SCAN+U, with a U of 1 eV on Ce. These results are for that crystal, and the structure that is given is the one from which it began. The new cell is 0.8% larger, and its gap on the k-mesh is 0.71 eV.", "Of the 29.1 that the ions add to the mean permittivity, 8.75 comes from the vibration at 178 cm⁻¹ (kinetic energy 83% O and 15% Ce), 7.95 from that at 187 cm⁻¹ (54% Li and 43% O) and 7.67 from that at 164 cm⁻¹ (89% O and 10% Ce). The polar vibrations' mean frequency, weighted by what each adds and taken over inverse squares, is 186 cm⁻¹.", "The lowest optical vibration's kinetic energy is 99% Ce, and the highest one's 96% H.", "Where the gap without exact exchange is narrow or closed, as it is here, HSE06's electronic permittivity can be far off.", "The structure's symmetry forbids piezoelectricity.", "For comparison, the crystal was relaxed again and calculated wholly in PBEsol, with a U of 4 eV on Ce. Against the new cell's, its volume there is 1.7% smaller. Its gap on the k-mesh is then 1.22 eV. That gives a mean electronic permittivity of 6.49 and no firm static one, with the lowest vibration at 29 cm⁻¹. That relaxation, and any run in PBEsol with phonons or Berry phases, count in this record's times, but not in its values.", "The remaining notes are on the crystal's structure and ground state.", "The magnetic order is undecided, since the lowest states are too close to rank with confidence.", "A distortion to a lower symmetry shifts atoms by up to 0.06 Å, which is averaged out in the structure that is given."]}, "run_times": {"this_property": ["r²SCAN+U single point, 3 runs (spin-polarised): from 53 s to 1.8 min (both of those: 28 atoms, 36 k-points) on 16 vCPUs (AMD EPYC), summing to 3.8 min.", "r²SCAN+U single point (28 atoms, 144 k-points, spin-polarised): 8.3 min on 32 vCPUs (AMD EPYC).", "r²SCAN+U search for the lowest filling of the orbitals (28 atoms, 8 k-points, spin-polarised, light settings): 5.6 min on 4 vCPUs (AMD EPYC).", "r²SCAN+U relaxation, 2 runs (28 atoms, spin-polarised): 10 min (144 k-points, 2 steps) and 24 min (60 k-points, 17 steps) on 16 vCPUs (AMD EPYC).", "r²SCAN+U single point with band energies, 2 runs (14 atoms, 240 k-points, spin-polarised): 59 s (bands at 17 k-points) and 78 s (bands at 214 k-points) on 16 vCPUs (AMD EPYC).", "r²SCAN+U finite-difference Γ-point phonons with their ground state (14 atoms, 240 k-points, spin-polarised): 2.4 h on 16 vCPUs (AMD EPYC).", "r²SCAN+U single point with Berry-phase polarisation, 22 runs (14 atoms, 605 k-points, spin-polarised): 2.9 to 10 min each on 16 vCPUs (AMD EPYC), summing to 2.7 h.", "HSE06 single point (14 atoms, 60 k-points, spin-polarised): 82 min on 16 vCPUs (AMD EPYC).", "HSE06 DFPT permittivity and Born charges with their ground state (14 atoms, 60 k-points, spin-polarised): 2.2 h on 32 vCPUs (AMD EPYC).", "PBEsol+U single point, stopped by an error (28 atoms, 36 k-points, spin-polarised): 7.1 min on 16 vCPUs (AMD EPYC).", "PBEsol+U single point, 2 runs (28 atoms, 36 k-points, spin-polarised): 36 s to 11 min each on 16 vCPUs (AMD EPYC).", "PBEsol+U single point (7 atoms, 480 k-points, spin-polarised): 2.7 min on 4 vCPUs (AMD EPYC).", "PBEsol+U search for the lowest filling of the orbitals (28 atoms, 8 k-points, spin-polarised, light settings): 5.8 min on 4 vCPUs (AMD EPYC).", "PBEsol+U relaxation, 2 runs (28 atoms, spin-polarised): 7.7 min (144 k-points, 2 steps) and 8.6 min (36 k-points, 15 steps) on 16 vCPUs (AMD EPYC).", "PBEsol+U single point with band energies, 3 runs (7 atoms, 480 k-points, spin-polarised): from 49 s (bands at 15 k-points) to 55 s (bands at 52 k-points) on 16 vCPUs (AMD EPYC), summing to 2.6 min.", "PBEsol+U DFPT Γ-point phonons, permittivity and Born charges with their ground state (7 atoms, 280 k-points, 560-point k-mesh for the field's response in a reduced basis, 1,176-point k-mesh for the sum of the electric susceptibility, spin-polarised): 9.6 min on 16 vCPUs (AMD EPYC).", "Together these used 202 vCPU-hours."]}}